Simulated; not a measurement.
{"formula": "AlP", "space_group": "F-43m", "property": "sound speeds, the Debye temperature, and rough estimates of the thermal conductivity", "method": {"name": "Christoffel's equation for sound, starting from the crystal as relaxed in r²SCAN+D3", "program": "dft", "run_in": "r²SCAN+D3", "by_quantity": ["Debye temperature, longitudinal speed of sound, transverse speed of sound: r²SCAN+D3, from the elastic constants"], "in_general": "The elastic constants, from strained cells in the ground state's own method, give the speeds and the Debye temperature. Cahill's model gives the conductivity of a glass, and Slack's formula a rough one for the crystal, with no scattering calculated and the anharmonicity guessed from Poisson's ratio. In our test on 51 measured crystals, with r²SCAN's elastic constants, Slack's was typically off by a factor of 2.6, either way. The ground state's own program gives the stresses. Our own scripts fit the elastic constants to them, and apply the published formulas."}, "values": {"longitudinal_sound_speed_of_a_polycrystal_in_km/s": 8.26, "shear_sound_speed_of_a_polycrystal_in_km/s": 4.67, "Debye_mean_of_the_sound_speeds_in_km/s": 5.15, "highest_sound_speed_in_any_direction_in_km/s": 8.78, "lowest_sound_speed_in_any_direction_in_km/s": 3.83, "acoustic_impedance_of_a_polycrystal_in_MRayl": 19.6, "Debye_temperature_from_the_elastic_constants_in_K": 562, "least_lattice_thermal_conductivity_at_300_K_by_Cahill's_model_in_W/(m_K)": 1.06, "lattice_thermal_conductivity_at_300_K_by_Slack's_formula_in_W/(m_K)": 37.8}, "structure": {"cell": {"a": 5.457}, "sites": [["Al", "4a", 0, 0, 0], ["P", "4c", 0.25, 0.25, 0.25]], "relaxed_in": "r²SCAN+D3", "starting_structure": "a measured one from the Crystallography Open Database"}, "notes_on_the_results": {"notes": ["Sound, from the elastic constants by the DFT code's r²SCAN+D3: in a polycrystal 8.26 km/s lengthwise and 4.67 in shear, from a bulk modulus of 92.7 GPa, a shear modulus of 51.7 GPa and a density of 2.37 g/cm³. Its acoustic impedance is 19.6 MRayl.", "The three waves' speeds in km/s are 7.66, 5.33 and 5.33 along a. Over all directions they range from 3.83 to 8.78.", "Debye temperature: 562 K, from a mean speed of 5.15 km/s, which is over the single crystal's directions and weights the slowest waves most.", "Cahill's model gives 1.06 W/(m K) at 300 K for the conductivity that its lattice would have as a glass, which is roughly the least that it could have.", "Slack's formula gives 38 W/(m K) at 300 K, for 2 atoms in the primitive cell and a Grüneisen parameter of 1.57, which is only guessed from Poisson's ratio, 0.26. No scattering of phonons was calculated."]}, "run_times": {"this_calculation": ["r²SCAN+D3 relaxation in a fixed cell for the elastic constants, 2 runs (2 atoms, 432 k-points, 3 steps): 5 s each on 4 vCPUs (Intel Xeon)."]}}